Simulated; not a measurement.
{"formula": "Bi4Nb2O11", "space_group": "P-1", "property": "surface energy and band edges", "of": {"face": "(1 0 1)", "termination": "2 O (out of BiO2), with Bi (out of BiO2) at 0.47 Å and Bi at 0.84 Å beneath it as cut"}, "method": {"name": "r²SCAN on a slab, with HSE06 for the band edges that are marked so", "program": "dft", "known_error": "In our tests on ten faces, ionisation energies were on average 0.4 eV off in HSE06 and 0.8 in r²SCAN, and up to 1.1 and 1.7 too low (MgO), and seven faces' affinities 0.3 and 0.4 eV off on average, and up to 0.9 and 1.2; the surface energy is untested."}, "notes": ["The cut isn't flat, but goes round some atoms.", "The cut breaks 6.6 Bi–O (2.26 to 2.58 Å) and 4.4 Nb–O (2.15 Å) bonds per nm², for the two new faces together.", "The slab is bare and stoichiometric. A learned potential (PET-OMat) chose its cut and starting positions, from which r²SCAN relaxed it, with its middle held. A reconstruction may have been missed."], "values": {"surface_energy_J_per_m2": 0.49, "ionisation_energy_eV": 5.68, "electron_affinity_eV": 3.0, "ionisation_energy_hse06_eV": 6.18, "electron_affinity_hse06_eV": 2.7, "gap_at_face_eV": 2.68, "tensile_surface_stress_averaged_over_directions_N_per_m": 0.6, "outer_atoms_move_out_from_slab_middle_A": {"O": {"least": -0.12, "greatest": 0.06}}}, "structure": {"cell": {"a": 6.627, "b": 7.693, "c": 9.901, "alpha": 79.13, "beta": 89.81, "gamma": 89.76}, "sites": [["Bi", "2i", 0.075, 0.0537, 0.3165], ["Bi", "2i", 0.1247, 0.551, 0.3332], ["Bi", "2i", 0.2495, 0.8715, 0.0228], ["Bi", "2i", 0.2659, 0.3763, 0.0211], ["Nb", "2i", 0.4021, 0.1932, 0.6919], ["Nb", "2i", 0.41, 0.6935, 0.6834], ["O", "2i", 0.0415, 0.0907, 0.1041], ["O", "2i", 0.1027, 0.6125, 0.1187], ["O", "2i", 0.1314, 0.6517, 0.6703], ["O", "2i", 0.1333, 0.2612, 0.6492], ["O", "2i", 0.2819, 0.8523, 0.264], ["O", "2i", 0.2804, 0.2736, 0.2618], ["O", "2i", 0.3431, 0.945, 0.7128], ["O", "2i", 0.3902, 0.1754, 0.8935], ["O", "2i", 0.4128, 0.6353, 0.9024], ["O", "2i", 0.4876, 0.4525, 0.6854], ["O", "2i", 0.4923, 0.7819, 0.5001]], "relaxed_in": "r²SCAN", "starting_structure": "a guess, made by putting other elements into another crystal's structure, and relaxing or resizing it with learned potentials", "slab": {"atoms": 102, "thickness_A": 16.4, "surface_cell": {"a": 7.69, "b": 11.9, "gamma": 81.1}}}, "ground_state": {"method": "r²SCAN", "program": "dft", "energy_above_hull_meV_per_atom": 0, "magnetic_order": "none"}, "notes_on_the_results": {"notes": ["The values leave out spin–orbit coupling, which takes the crystal's gap from 2.68 to 2.64 eV, and can move both band edges.", "The remaining notes are on the crystal's structure and ground state.", "Without spin–orbit coupling, a wide gap in r²SCAN of an oxide of Bi is typically within about 10% of the measured edge of absorption."]}, "run_times": {"this_property": ["The learned potential PET-OMat, first guess at the structure, which DFT may not use (34 atoms): 17 s on 4 vCPUs (AMD EPYC).", "The learned potential PET-OMat, screening and relaxations of candidate slabs, 4 runs: from 2.3 min (at most 128 atoms, 1 face) to 14 min (at most 128 atoms, 13 faces) on 16 vCPUs (AMD EPYC), summing to 24 min.", "r²SCAN relaxation in a fixed cell, 7 runs (cell with vacuum): from 47 s (68 atoms, 6 k-points, 10 steps) to 1.9 min (102 atoms, 6 k-points, 13 steps) on 16 vCPUs (AMD EPYC), summing to 8.1 min.", "r²SCAN single point, 13 runs: from 11 s (34 atoms, 36 k-points) to 73 s (102 atoms, 12 k-points, cell with vacuum) on 16 vCPUs (AMD EPYC), summing to 6.6 min.", "r²SCAN single point with band energies, 4 runs: from 9 s (34 atoms, 18 k-points, bands at 1 k-point) to 2.0 min (102 atoms, 12 k-points, bands at 20 k-points, cell with vacuum) on 16 vCPUs (AMD EPYC), summing to 5.7 min.", "HSE06 single point with band energies (34 atoms, 18 k-points, bands at 2 k-points): 58 s on 16 vCPUs (AMD EPYC).", "HSE06 single point, 3 runs (68 atoms, 4 k-points, cell with vacuum): 62 s to 2.3 min each on 16 vCPUs (AMD EPYC), summing to 4.7 min.", "Together these used 13 vCPU-hours.", "These runs were for 4 cuts of its faces together."]}}